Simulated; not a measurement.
{"material": "P-3m1 TiTe₂(0001) on Pm-3m Sc₃InN(100)", "family": "joints between two conductors", "design": {"substrate": "Sc3InN", "film": "TiTe2", "fit": 1}, "method": "One abrupt interface between two stoichiometric slabs in vacuum, at 0 K, with the film strained to the substrate. Indices are on the axes of each space group's standard setting. Each crystal was relaxed beforehand in r²SCAN+rVV10 in VASP. The learned potential PET-MAD ranked its faces and endings, and with D3 chose the arrangement, and but for magnetic metals and some other magnets set the film's thinning and inner displacements and each slab's far face, which DFT holds as they are. r²SCAN+rVV10 in our DFT code (PAW, 480 eV, dipole correction) relaxed up to 6 Å on each side of the interface, and the same atoms of each slab alone, for up to three pairs of endings. The values are those of the pair with the highest work of separation less the cost of its two cuts, which is the potential's less what the bare slabs gain in DFT.", "check_against_measurements": {"summary": "The works were compared with published values for 30 pairs. The 6 pairs of solid elements, whose values rest on estimated surface energies, were 0.27 J/m² off (root mean square), but the 24 of a metal on a carbide, nitride or boride, mostly measured as liquid drops and then raised by 28% (the median by which the solid metals' calculated surface energies exceed their liquids' measured surface tensions), were 1.3 J/m² too high on average, and their differences hardly beat predicting none (1.15 against 1.26 J/m²). The work functions of 41 faces, nearly all of elements, were 0.31 eV off, and 0.11 eV too low on average. Works between other compounds, and the distance, are unchecked. About a fifth of the library was added after this comparison: most of its magnets, ordered alloys and semimetals, every crystal of over 24 atoms, and those with Pr, Nd or a noble gas.", "properties": {"work of separation": {"bar": "missed, with an error in a change of 1.18 J/m², against a bar of 0.45 and 1.44 for predicting no change", "least_change_taken_as_resolved": "1.45 J/m²"}, "contact potential": {"bar": "missed, with an error in a change of 0.41 eV, against a bar of 0.30 and 0.82 for predicting no change", "least_change_taken_as_resolved": "0.45 eV"}}}, "warnings": ["Nothing tests how far the two crystals would react in time, or whether this interface could be grown. Other faces, endings or oxygen contents can give very different values."], "substrate": {"formula": "Sc3InN", "space_group": "Pm-3m", "lattice_lengths_A": [4.453, 4.453, 4.453], "face": "(100)", "cells_in_the_ending": 1, "outer_planes_before_relaxing": "Sc₂N, ScIn at 2.2 Å", "on_the_relaxed_bare_face": "each element's outermost atom lies at a depth of 0.0 Å for Sc, 0.1 Å for N and 2.3 Å for In", "bare_work_function_eV": 3.39}, "film": {"formula": "TiTe2", "space_group": "P-3m1", "lattice_lengths_A": [3.782, 3.782, 6.66], "face": "(0001)", "cells_in_the_ending": 1, "outer_planes_before_relaxing": "Te, Ti at 1.7 Å", "on_the_relaxed_bare_face": "each element's outermost atom lies at a depth of 0.0 Å for Te and 1.7 Å for Ti", "note": "The lattice lengths are the unstrained crystal's, and the bare levels the strained film's.", "bare_work_function_eV": 4.95}, "fit": "5 cells of TiTe₂(0001) on 3 of Sc₃InN(100), with [1-100] along [011], in 59.5 Å² and 75 atoms; the film is strained by −0.1% and −3.9% in the plane and +2.5% along its normal", "values": {"work_of_separation_J_per_m2": 1.45, "shortest_distance_across_A": 2.85, "contact_potential_eV": 1.56}, "standard_errors": {}, "definitions": {"work_of_separation_J_per_m2": "The energy to part the interface into two relaxed slabs, with the film still strained.", "shortest_distance_across_A": "The shortest distance between an atom of the substrate and one of the film.", "contact_potential_eV": "The film's work function less the substrate's, on the bare faces that join."}, "search": ["the learned potential PET-MAD, with D3's dispersion, relaxed 32 placings of 2 pairs of endings, and has a work of separation of 1.59 J/m² for this one", "Sc₃InN ends, before relaxing and in one cell of its face, in Sc₂N, ScIn at 2.2 Å", "TiTe₂ ends, before relaxing and in one cell of its face, in Te, Ti at 1.7 Å"], "other_endings": ["in the same DFT with Sc₃InN ending in ScIn, Sc₂N at 2.2 Å, which ranks 0.45 J/m² behind: contact potential +1.31 eV and work of separation 1.00 J/m², with a bare work function of 3.64 eV for Sc₃InN and Te–Sc nearest across (its joined cell's furthest atom, of In, moved 0.26 Å)"], "bonding": "shortest distance across 2.85 Å (Te–Sc, the film's atom first); contacts within 1.17 times their covalent radii and 0.7 Å of both atoms' shortest: Te–Sc 20.2 per nm² at 2.85–3.30 Å", "structure": {"cell_A": [[4.453, 4.453, 0.0], [-8.906, 4.453, 0.0], [0.0, 0.0, 38.4]], "symbols": "Sc In Sc Sc N Sc In Sc Sc N Sc In Sc Sc N Sc In Sc Sc N Sc In Sc Sc N Sc In Sc Sc N Sc In Sc Sc N Sc In Sc Sc N Sc In Sc Sc N Te Ti Te Te Ti Te Te Ti Te Te Ti Te Te Ti Te Te Ti Te Te Ti Te Te Ti Te Te Ti Te Te Ti Te", "substrate_atoms": 45, "positions_from_the_learned_potential_A": [[-2.22, 6.68, 7.25], [-4.45, 4.45, 7.34], [-4.45, 6.68, 9.42], [-2.22, 4.45, 9.42], [-2.23, 6.68, 9.43], [-2.22, 6.68, 11.64], [-4.45, 4.45, 11.68], [-4.45, 6.68, 13.87], [-2.23, 4.45, 13.87], [-2.23, 6.68, 13.87], [-2.25, 6.65, 16.1], [-4.45, 4.47, 16.12], [-4.42, 6.62, 18.74], [-1.99, 4.51, 18.48], [-2.15, 6.65, 18.18], [-6.68, 6.68, 7.25], [-4.45, 8.9, 7.34], [0.0, 2.22, 9.42], [-6.68, 4.45, 9.42], [-6.68, 6.68, 9.43], [-6.68, 6.68, 11.64], [-4.45, 8.9, 11.68], [0.0, 2.23, 13.87], [-6.68, 4.45, 13.87], [2.23, 2.23, 13.87], [2.29, 2.29, 16.1], [4.43, 4.43, 16.11], [-0.02, 2.14, 18.27], [-6.77, 4.43, 18.27], [2.12, 2.12, 18.17], [-2.22, 2.23, 7.25], [-0.0, 4.45, 7.34], [0.0, 6.68, 9.42], [2.23, 4.45, 9.42], [-2.23, 2.22, 9.43], [-2.22, 2.23, 11.64], [0.0, 4.45, 11.68], [-4.45, 2.23, 13.87], [2.23, 4.45, 13.87], [-2.23, 2.23, 13.87], [-2.26, 2.22, 16.1], [0.02, 4.46, 16.12], [-4.4, 2.46, 18.46], [2.15, 4.5, 18.73], [-2.26, 2.3, 18.18], [0.49, 3.18, 31.15], [1.1, 1.11, 29.4], [2.6, 2.62, 27.67], [0.5, 3.29, 24.44], [1.18, 1.2, 22.84], [2.68, 2.71, 21.1], [-2.18, 5.86, 31.15], [-1.57, 3.79, 29.4], [-0.07, 5.29, 27.67], [-2.09, 5.9, 24.41], [-1.56, 3.84, 22.65], [-0.01, 5.25, 20.81], [-3.07, 2.29, 31.15], [1.99, 4.68, 29.4], [-0.96, 1.73, 27.67], [-3.03, 2.39, 24.41], [2.04, 4.78, 22.75], [-0.83, 1.72, 21.02], [4.06, 4.07, 31.15], [-4.24, 6.46, 29.4], [-2.74, 7.96, 27.67], [4.11, 4.13, 24.48], [-4.15, 6.51, 22.75], [-7.21, 3.65, 21.02], [-5.74, 4.96, 31.15], [-5.13, 2.89, 29.4], [-3.63, 4.4, 27.67], [-5.64, 4.98, 24.44], [-5.09, 2.92, 22.65], [-3.68, 4.46, 20.81]], "relaxed_positions_A": [[-2.22, 6.68, 7.25], [-4.45, 4.45, 7.34], [-4.45, 6.68, 9.42], [-2.22, 4.45, 9.42], [-2.23, 6.68, 9.43], [-2.22, 6.68, 11.64], [-4.45, 4.45, 11.68], [-4.45, 6.68, 13.87], [-2.23, 4.45, 13.87], [-2.23, 6.68, 13.87], [-2.25, 6.66, 16.1], [-4.45, 4.46, 16.11], [-4.44, 6.66, 18.66], [-2.1, 4.47, 18.43], [-2.2, 6.65, 18.18], [-6.68, 6.68, 7.25], [-4.45, 8.9, 7.34], [0.0, 2.22, 9.42], [-6.68, 4.45, 9.42], [-6.68, 6.68, 9.43], [-6.68, 6.68, 11.64], [-4.45, 8.9, 11.68], [0.0, 2.23, 13.87], [-6.68, 4.45, 13.87], [2.23, 2.23, 13.87], [2.26, 2.26, 16.1], [4.43, 4.43, 16.11], [-0.01, 2.16, 18.31], [-6.74, 4.44, 18.3], [2.16, 2.15, 18.16], [-2.22, 2.23, 7.25], [-0.0, 4.45, 7.34], [0.0, 6.68, 9.42], [2.23, 4.45, 9.42], [-2.23, 2.22, 9.43], [-2.22, 2.23, 11.64], [0.0, 4.45, 11.68], [-4.45, 2.23, 13.87], [2.23, 4.45, 13.87], [-2.23, 2.23, 13.87], [-2.25, 2.21, 16.1], [0.01, 4.45, 16.11], [-4.43, 2.35, 18.43], [2.2, 4.47, 18.65], [-2.26, 2.25, 18.18], [0.51, 3.19, 31.22], [1.12, 1.12, 29.48], [2.62, 2.63, 27.74], [0.52, 3.33, 24.46], [1.22, 1.26, 22.86], [2.72, 2.75, 21.11], [-2.17, 5.86, 31.22], [-1.56, 3.79, 29.48], [-0.06, 5.3, 27.74], [-2.07, 5.91, 24.43], [-1.54, 3.86, 22.68], [0.0, 5.25, 20.83], [-3.06, 2.3, 31.22], [2.01, 4.69, 29.48], [-0.95, 1.74, 27.74], [-3.02, 2.41, 24.43], [2.08, 4.82, 22.78], [-0.8, 1.75, 21.05], [4.07, 4.08, 31.22], [-4.23, 6.47, 29.48], [-2.73, 7.97, 27.74], [4.14, 4.16, 24.49], [-4.12, 6.55, 22.78], [-7.19, 3.68, 21.05], [-5.73, 4.97, 31.22], [-5.12, 2.9, 29.48], [-3.62, 4.41, 27.74], [-5.61, 5.0, 24.45], [-5.08, 2.93, 22.68], [-3.68, 4.47, 20.82]], "largest_force_eV_per_A": 0.03}, "run_times": ["structure search with the learned potential PET-MAD and D3 (75 atoms): 156 s on 16 vCPUs (AMD EPYC).", "r²SCAN+rVV10 relaxation of a slab in our DFT code, 5 runs (30 to 75 atoms): 28 to 181 s each on 16 vCPUs (AMD EPYC).", "r²SCAN+rVV10 single point of a slab in our DFT code, 5 runs (30 to 75 atoms): 27 to 127 s each on 16 vCPUs (AMD EPYC)."]}